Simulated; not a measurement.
{"formula": "Mg3ZrZn4", "space_group": "P4/mmm", "property": "orbital make-up of the electronic states", "method": {"name": "r²SCAN, with Löwdin's projections of the states", "program": "our DFT code", "known_error": "In our tests on 61 crystals, our DFT code and VASP agreed within 0.05 eV on a centre and 1 point on a share nine times in ten, but another choice of orbitals often changes a share by 10 to 60% of itself, and typically moves a centre by 0.1 eV, or by 0.3 for an early metal's d and 0.7 for a metal's p."}, "notes": ["Our DFT code projects the states on free atoms' orbitals, made orthogonal by Löwdin's method, and our own script averages over energy, so counts and shares are approximate.", "A shell's centre is the mean energy of the middle 80% of its filled states, over all its element's atoms, and its marks are the means around their 10% and 90% points. Its count includes its share of the bonds, so a formally empty shell has one too.", "In our tests against measurement (in arXiv:1505.05245 and arXiv:2007.11150), r²SCAN put the d states of Zn and Cd 1.6 to 3.2 eV too high.", "Energies are from the Fermi level, and states are counted down to −17 eV. A shell may have gaps between its marks, so its centre is a mean and needn't be a level. Weight in a distant band can pull a mark far out, and the centre too.", "Densities of states are of both spins, and are converged to about 5%, except beside narrow peaks and in dips. Those at the Fermi level are averaged over about 0.1 eV, so beside a steep edge they take in its tail."], "caution": "Some of these results are doubtful; see the notes after them.", "structure": {"cell": {"a": 4.488, "c": 6.898}, "sites": [["Mg", "1a", 0, 0, 0], ["Mg", "1b", 0, 0, 0.5], ["Mg", "1c", 0.5, 0.5, 0], ["Zr", "1d", 0.5, 0.5, 0.5], ["Zn", "4i", 0, 0.5, 0.2458]], "relaxed_in": "r²SCAN", "starting_structure": "a calculated one from the Alexandria database"}, "values": {"filled_shells": {"Zr 4d": {"electrons_per_atom": 4.1, "centre_eV": -1.89, "lower_mark_eV": -5.0, "upper_mark_eV": -0.5}, "Zn 3d": {"electrons_per_atom": 10.0, "centre_eV": -7.62, "lower_mark_eV": -7.8, "upper_mark_eV": -7.4}}, "states_at_the_fermi_level_per_eV_per_atom": 0.31, "mean_states_per_eV_per_atom_in_ranges_from_the_fermi_level": {"−1.5 to 0 eV": 0.39, "−0.3 to 0 eV": 0.26, "0 to 0.3 eV": 0.36, "0 to 1.5 eV": 0.39}, "shares_at_the_fermi_level_percent": {"Zr 4d": 34, "Zn 3d": 1, "the rest": 64}, "states_at_the_fermi_level_per_eV_per_atom_of_its_element": {"Zr 4d": 0.86, "Zn 3d": 0.008}}, "ground_state": {"method": "r²SCAN", "program": "our DFT code", "energy_above_hull_meV_per_atom": 46, "magnetic_order": "none"}, "notes_on_the_results": {"notes": ["Within 1.5 eV of the Fermi level the density of states, per eV and atom and averaged over about 0.1 eV, is highest (0.59) at the upper end of that range. Within 1.5 eV of the Fermi level it is lowest (0.23) at −0.25 eV.", "The rest of the states lies in shells that aren't named, such as most elements' outer s, or in no orbital, as between the atoms. At the Fermi level it is so large that the named shells are a poor description. Most metals' empty p shells aren't projected on, so their neighbours' counts and shares take in part of that weight."]}, "run_times": {"this_property": ["Our DFT code, r²SCAN single point with density of states (8 atoms, 320 k-points, 2,250-point k-mesh for the density of states): 12 s on 16 vCPUs (AMD EPYC)."]}}